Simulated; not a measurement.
{"formula": "Mg2ZnGa", "space_group": "P4/mmm", "property": "orbital make-up of the electronic states", "method": {"name": "r²SCAN, with Löwdin's projections of the states", "program": "our DFT code", "known_error": "In our tests on 61 crystals, our DFT code and VASP agreed within 0.05 eV on a centre and 1 point on a share nine times in ten, but another choice of orbitals often changes a share by 10 to 60% of itself, and typically moves a centre by 0.1 eV, or by 0.3 for an early metal's d and 0.7 for a metal's p."}, "notes": ["Our DFT code projects the states on free atoms' orbitals, made orthogonal by Löwdin's method, and our own script averages over energy, so counts and shares are approximate.", "A shell's centre is the mean energy of the middle 80% of its filled states, over all its element's atoms, and its marks are the means around their 10% and 90% points. Its count includes its share of the bonds, so a formally empty shell has one too.", "In our tests against measurement (in arXiv:1505.05245 and arXiv:2007.11150), r²SCAN put the d states of Zn and Cd 1.6 to 3.2 eV too high.", "Energies are from the Fermi level, and states are counted down to −17 eV. A shell may have gaps between its marks, so its centre is a mean and needn't be a level. Weight in a distant band can pull a mark far out, and the centre too.", "Densities of states are of both spins, and are converged to about 5%, except beside narrow peaks and in dips. Those at the Fermi level are averaged over about 0.1 eV, so beside a steep edge they take in its tail."], "caution": "Some of these results are doubtful; see the notes after them.", "structure": {"cell": {"a": 4.246, "c": 3.971}, "sites": [["Mg", "2e", 0, 0.5, 0.5], ["Zn", "1a", 0, 0, 0], ["Ga", "1c", 0.5, 0.5, 0]], "relaxed_in": "r²SCAN", "starting_structure": "a calculated one from the Alexandria database"}, "values": {"filled_shells": {"Zn 3d": {"electrons_per_atom": 10.0, "centre_eV": -7.62, "lower_mark_eV": -7.7, "upper_mark_eV": -7.5}, "Ga 4s": {"electrons_per_atom": 1.7, "centre_eV": -6.25, "lower_mark_eV": -8.7, "upper_mark_eV": -2.1}, "Ga 4p": {"electrons_per_atom": 3.4, "centre_eV": -2.82, "lower_mark_eV": -6.4, "upper_mark_eV": -0.6}}, "states_at_the_fermi_level_per_eV_per_atom": 0.33, "mean_states_per_eV_per_atom_in_ranges_from_the_fermi_level": {"−1.5 to 0 eV": 0.33, "−0.3 to 0 eV": 0.32, "0 to 0.3 eV": 0.33, "0 to 1.5 eV": 0.32}, "shares_at_the_fermi_level_percent": {"Ga 4p": 45, "Ga 4s": 5, "Zn 3d": 1, "the rest": 50}, "states_at_the_fermi_level_per_eV_per_atom_of_its_element": {"Zn 3d": 0.008, "Ga 4s": 0.062, "Ga 4p": 0.58}}, "ground_state": {"method": "r²SCAN", "program": "our DFT code", "energy_above_hull_meV_per_atom": 73, "magnetic_order": "none"}, "notes_on_the_results": {"notes": ["Within 1.5 eV of the Fermi level the density of states, per eV and atom and averaged over about 0.1 eV, is highest (0.34) at +0.40 eV. Within 1.5 eV of the Fermi level it is lowest (0.30) at the upper end of that range.", "The rest of the states lies in shells that aren't named, such as most elements' outer s, or in no orbital, as between the atoms. At the Fermi level it is so large that the named shells are a poor description. Most metals' empty p shells aren't projected on, so their neighbours' counts and shares take in part of that weight.", "The remaining notes are on the crystal's structure and ground state.", "Another structure of this formula, one from Alexandria in space group P2_1/m, lies 43 meV per atom below the crystal."]}, "run_times": {"this_property": ["Our DFT code, r²SCAN single point with density of states (4 atoms, 9×9×9 k-mesh, 4,352-point k-mesh for the density of states): 28 s on 4 vCPUs (Intel Xeon)."]}}